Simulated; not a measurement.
{"formula": "BaB4Se7", "space_group": "Pmn2_1", "property": "band gap", "method": {"name": "HSE06, without phonons or spin–orbit coupling, but for the values that name the coupling", "program": "dft", "known_error": "In our tests on 150 semiconductors to which it gave 1 to 4 eV, HSE06 missed the measured gap by 0.3 eV on average, and was up to about 1 eV too narrow in ionic ones."}, "notes": ["In our tests on 16 gaps under 4 eV, HSE06 with the coupling was 0.2 eV narrower than measured on average, and it can be 1 eV narrower in an ionic crystal.", "Coordinates of k are in the reciprocal axes of the conventional cell."], "values": {"band_gap_eV": 3.06, "gap_type": "direct", "valence_top_at": "Γ", "conduction_bottom_at": "Γ", "least_direct_gap_eV": 3.06, "band_gap_with_spin_orbit_eV": 2.96}, "structure": {"cell": {"a": 14.147, "b": 5.915, "c": 5.705}, "sites": [["Ba", "2a", 0, 0.1944, 0], ["B", "4b", 0.1241, 0.6718, 0.3965], ["B", "4b", 0.248, 0.1753, 0.4169], ["Se", "2a", 0, 0.8192, 0.5163], ["Se", "4b", 0.1251, 0.3377, 0.495], ["Se", "4b", 0.1255, 0.7111, 0.0368], ["Se", "4b", 0.2414, 0.84, 0.5375]], "relaxed_in": "r²SCAN", "starting_structure": "a calculated one from the Alexandria database"}, "ground_state": {"method": "r²SCAN", "program": "dft", "energy_above_hull_meV_per_atom": 21, "band_gap_eV": 2.57, "magnetic_order": "none"}, "notes_on_the_results": {"notes": ["The conduction bands are as low at a point near k = (0, 0.13, 0), to within 0.01 eV.", "The gap with spin–orbit coupling is HSE06's, less the 0.10 eV that the coupling takes from the gap in r²SCAN on this structure."]}, "run_times": {"this_property": ["HSE06 single point with band energies (24 atoms, 18 k-points, bands at 10 k-points): 65 s on 16 vCPUs (AMD EPYC).", "r²SCAN+SOC single point with band energies (24 atoms, 18 k-points, with a search for the band edges over many further k-points): 3.0 min on 16 vCPUs (AMD EPYC).", "Together these used 65 vCPU-minutes.", "Of these, the runs added for a study of the band edges with spin–orbit coupling (methods run: r²SCAN+SOC) used 48 vCPU-minutes.", "A calculation may also rest on runs that weren't added for it."]}}